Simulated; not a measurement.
{"formula": "Ti12In3Ga", "space_group": "P4/mmm", "property": "Bader charges", "method": {"name": "r²SCAN, with Bader's analysis of the density", "program": "our DFT code", "known_error": "In our tests on over 100 crystals, our DFT code's and VASP's mean charges of an element differed by 0.01 e in the median, and by about 0.3 e at most, in perchlorates, where our DFT code's match a calculation with all the electrons."}, "notes": ["Sites are numbered by element in the order of the structure's list, and are given only where an element's atoms differ by 0.05 e or more.", "A Bader charge is not an oxidation state: in a salt it's usually smaller, and in an alloy it also counts how the atoms share the space.", "Our own script averages the atoms' charges, and gives any maximum of the density on a bond between two like atoms of a non-metal or metalloid to those atoms.", "The remaining notes are on the crystal's structure and ground state.", "r²SCAN can give a metal moments that are too large, or that the real one lacks, and can choose the wrong order."], "caution": "Some of these results are doubtful; see the notes after them.", "values": {"mean_charges_e": null}, "structure": {"cell": {"a": 4.18, "c": 16.681}, "sites": [["Ti", "1a", 0, 0, 0], ["Ti", "1b", 0, 0, 0.5], ["Ti", "2g", 0, 0, 0.2568], ["Ti", "4i", 0, 0.5, 0.1279], ["Ti", "4i", 0, 0.5, 0.3829], ["In", "1c", 0.5, 0.5, 0], ["In", "2h", 0.5, 0.5, 0.2551], ["Ga", "1d", 0.5, 0.5, 0.5]], "relaxed_in": "r²SCAN", "starting_structure": "a calculated one from the Alexandria database"}, "ground_state": {"method": "r²SCAN", "program": "our DFT code", "energy_above_hull_meV_per_atom": 12, "magnetic_order": "ferromagnetic"}, "notes_on_the_results": {"notes": ["A run for this analysis departs from the ground state's: the energy differs by over 25 meV per atom and a moment differs by 0.97 μB. So one of the two isn't converged, or they are in different states. For that reason its figures, which follow, don't count as the crystal's values.", "Bader charges, in e, as each element's mean: Ti +0.55, In −1.61 and Ga −1.71.", "Where an element's atoms differ, their charges by site are: Ti1 +0.55, Ti2 +0.49, Ti3 +0.57, Ti4 +0.54 and Ti5 +0.55.", "The atoms' regions have mean volumes, in Å³, of: Ti 15.3, In 27.8 and Ga 24.3."]}, "run_times": {"this_property": ["Our DFT code, r²SCAN single point with Bader charges (16 atoms, 726 k-points, spin-polarised): 2.4 min on 16 vCPUs (AMD EPYC)."]}}